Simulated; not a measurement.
{"formula": "IrP3O9", "space_group": "Cc", "property": "band gap under pressure", "method": {"name": "r²SCAN, from cells of slightly less and more volume with the shape and atoms relaxed, at 0 K", "program": "dft", "known_error": "In our tests of r²SCAN on nine mostly stiff crystals without moments, the gap's dE/d ln V was on average 1.0 eV from the measured one and its dE/dP 7 meV per GPa, though a soft crystal's error per GPa can be many times that."}, "notes": ["The slopes leave out spin–orbit coupling, which can change them.", "The remaining notes are on the crystal's structure and ground state.", "A crystal with this formula and space group has been made, but this one began from another, predicted structure, and needn't have the same arrangement of atoms.", "In our tests on compounds of Rh, Ir, Pd, Pt or Au with oxygen or a halogen, the gap in r²SCAN was typically 30 to 50% narrower than HSE06's, which may itself be too wide.", "With spin–orbit coupling a gap in r²SCAN is usually too narrow, so it needn't be nearer the real one than the gap without."], "caution": "The crystal's structure or ground state is in some doubt; see the notes after the results.", "values": {"gap_slope_with_pressure_meV_per_GPa": 66.9, "gap_slope_with_log_volume_eV": -4.64, "least_direct_gap_slope_with_log_volume_eV": -3.06, "hydrostatic_bulk_modulus_GPa": 69.4}, "structure": {"cell": {"a": 13.112, "b": 6.528, "c": 9.347, "beta": 126.61}, "sites": [["Ir", "4a", 0, 0.2416, 0], ["P", "4a", 0.1365, 0.1012, 0.8199], ["P", "4a", 0.245, 0.4482, 0.7406], ["P", "4a", 0.3625, 0.0889, 0.6785], ["O", "4a", 0.0243, 0.1134, 0.8237], ["O", "4a", 0.1196, 0.0249, 0.1742], ["O", "4a", 0.1539, 0.417, 0.087], ["O", "4a", 0.1716, 0.3241, 0.798], ["O", "4a", 0.2623, 0.0384, 0.0056], ["O", "4a", 0.2853, 0.2893, 0.6539], ["O", "4a", 0.355, 0.4603, 0.4104], ["O", "4a", 0.3905, 0.0207, 0.3383], ["O", "4a", 0.4741, 0.1402, 0.6799]], "relaxed_in": "r²SCAN", "starting_structure": "a calculated one from the Alexandria database"}, "ground_state": {"method": "r²SCAN", "program": "dft", "energy_above_hull_meV_per_atom": 16, "band_gap_eV": 2.82, "band_gap_with_spin_orbit_eV": 2.68, "magnetic_order": "none"}, "notes_on_the_results": {"notes": ["With 2% less and more volume (steps of 0.02 in ln V), and the shape and atoms relaxed, the pressure changes by +1.42 and −1.36 GPa, which is a bulk modulus of 69.4 GPa. Each 1% of volume changes a by 0.35%, b by 0.11% and c by 0.45%, and the angles too.", "The r²SCAN gap changes by +88 meV when squeezed and by −97 meV when stretched, so dE/d ln V is −4.64 eV and dE/dP is 66.9 meV per GPa.", "The least direct gap changes by +60 meV when squeezed and by −62 meV when stretched, so its dE/d ln V is −3.06 eV and its dE/dP is 44.2 meV per GPa.", "The remaining notes are on the crystal's structure and ground state.", "The crystal lies 16 meV per atom above another structure of this formula, one from the Materials Project in space group P-1."]}, "run_times": {"this_property": ["r²SCAN relaxation in a fixed cell, 7 runs (26 atoms, 120 k-points): from 36 s (3 steps) to 96 s (7 steps) on 16 vCPUs (Intel Xeon), summing to 7.8 min.", "r²SCAN single point with band energies, 3 runs (26 atoms, 36 k-points): from 20 s (bands at 47 k-points) to 24 s (bands at 42 k-points) on 16 vCPUs (Intel Xeon), summing to 67 s.", "Together these used 2.4 vCPU-hours."]}}